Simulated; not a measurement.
{"formula": "AgCrTiS4", "space_group": "P1", "property": "electric field gradients and quadrupole couplings", "method": {"name": "r²SCAN", "program": "dft", "known_error": "In our tests on 74 crystals, none a known magnet or with a U, 83 quadrupole couplings lay typically 10% from the measured ones, but small ones can be far off, and in four salts with nearly degenerate d orbitals Fe's Mössbauer splittings were mostly 1.6 to 3 times too large."}, "notes": ["The gradients are for atoms at rest. Vzz is the tensor's principal value of largest size. A coupling is the size of eQVzz/h, for the isotope's tabulated quadrupole moment Q (Stone, IAEA, INDC(NDS)-0833, 2021). A site's number counts its element's sites in the structure's order.", "The gradients are those of the magnetic state, whose order, uneven filling of the orbitals or slight distortion can give a site a gradient or an asymmetry that the structure's symmetry forbids. Where it makes a site's atoms differ, the largest is given. An NQR line leaves out the hyperfine field of that order, which would split it.", "The remaining notes are on the crystal's structure and ground state.", "r²SCAN can choose the wrong magnetic order, or give one to a crystal that really has none."], "caution": "Some of these results are doubtful; see the notes after them.", "values": {"sites": {"Ag1": {"Vzz_1e21_V_per_m2": -2.62, "asymmetry": 0.71}, "Ag2": {"Vzz_1e21_V_per_m2": -11.1, "asymmetry": 0.22}, "Ag3": {"Vzz_1e21_V_per_m2": -10.8, "asymmetry": 0.25}, "Ag4": {"Vzz_1e21_V_per_m2": -9.31, "asymmetry": 0.05}, "Cr1": {"Vzz_1e21_V_per_m2": -0.98, "asymmetry": 0.24, "isotope": "53Cr", "quadrupole_coupling_size_MHz": 3.54, "highest_NQR_line_MHz": 1.79}, "Cr2": {"Vzz_1e21_V_per_m2": -1.03, "asymmetry": 0.95, "isotope": "53Cr", "quadrupole_coupling_size_MHz": 3.74, "highest_NQR_line_MHz": 2.13}, "Cr3": {"Vzz_1e21_V_per_m2": 1.04, "asymmetry": 0.98, "isotope": "53Cr", "quadrupole_coupling_size_MHz": 3.76, "highest_NQR_line_MHz": 2.16}, "Cr4": {"Vzz_1e21_V_per_m2": 0.95, "asymmetry": 0.99, "isotope": "53Cr", "quadrupole_coupling_size_MHz": 3.44, "highest_NQR_line_MHz": 1.98}, "Ti1": {"Vzz_1e21_V_per_m2": -1.47, "asymmetry": 0.25, "Vzz_axis": "at 69° to its shortest bond (to S)", "isotope": "49Ti", "quadrupole_coupling_size_MHz": 8.79, "highest_NQR_line_MHz": 1.87}, "Ti2": {"Vzz_1e21_V_per_m2": -1.11, "asymmetry": 0.78, "Vzz_axis": "at 63° to its shortest bond (to S)", "isotope": "49Ti", "quadrupole_coupling_size_MHz": 6.62, "highest_NQR_line_MHz": 1.32}, "Ti3": {"Vzz_1e21_V_per_m2": -1.18, "asymmetry": 0.02, "Vzz_axis": "at 59° to its shortest bond (to S)", "isotope": "49Ti", "quadrupole_coupling_size_MHz": 7.03, "highest_NQR_line_MHz": 1.51}, "Ti4": {"Vzz_1e21_V_per_m2": -1.48, "asymmetry": 0.64, "Vzz_axis": "at 19° to its shortest bond (to S)", "isotope": "49Ti", "quadrupole_coupling_size_MHz": 8.86, "highest_NQR_line_MHz": 1.82}, "S1": {"Vzz_1e21_V_per_m2": -2.56, "asymmetry": 0.86, "isotope": "33S", "quadrupole_coupling_size_MHz": 4.29, "highest_NQR_line_MHz": 2.39}, "S2": {"Vzz_1e21_V_per_m2": 2.56, "asymmetry": 0.83, "isotope": "33S", "quadrupole_coupling_size_MHz": 4.29, "highest_NQR_line_MHz": 2.38}, "S3": {"Vzz_1e21_V_per_m2": 2.65, "asymmetry": 0.61, "isotope": "33S", "quadrupole_coupling_size_MHz": 4.45, "highest_NQR_line_MHz": 2.36}, "S4": {"Vzz_1e21_V_per_m2": -3.46, "asymmetry": 0.93, "isotope": "33S", "quadrupole_coupling_size_MHz": 5.8, "highest_NQR_line_MHz": 3.29}, "S5": {"Vzz_1e21_V_per_m2": -5.42, "asymmetry": 0.59, "isotope": "33S", "quadrupole_coupling_size_MHz": 9.1, "highest_NQR_line_MHz": 4.81}, "S6": {"Vzz_1e21_V_per_m2": -1.45, "asymmetry": 0.71, "isotope": "33S", "quadrupole_coupling_size_MHz": 2.43, "highest_NQR_line_MHz": 1.31}, "S7": {"Vzz_1e21_V_per_m2": 3.33, "asymmetry": 0.89, "isotope": "33S", "quadrupole_coupling_size_MHz": 5.59, "highest_NQR_line_MHz": 3.14}, "S8": {"Vzz_1e21_V_per_m2": -4.31, "asymmetry": 0.8, "isotope": "33S", "quadrupole_coupling_size_MHz": 7.24, "highest_NQR_line_MHz": 3.98}, "S9": {"Vzz_1e21_V_per_m2": 3.51, "asymmetry": 0.16, "isotope": "33S", "quadrupole_coupling_size_MHz": 5.9, "highest_NQR_line_MHz": 2.96}, "S10": {"Vzz_1e21_V_per_m2": 3.54, "asymmetry": 0.24, "isotope": "33S", "quadrupole_coupling_size_MHz": 5.94, "highest_NQR_line_MHz": 3.0}, "S11": {"Vzz_1e21_V_per_m2": -2.68, "asymmetry": 0.93, "isotope": "33S", "quadrupole_coupling_size_MHz": 4.5, "highest_NQR_line_MHz": 2.55}, "S12": {"Vzz_1e21_V_per_m2": 3.88, "asymmetry": 0.83, "isotope": "33S", "quadrupole_coupling_size_MHz": 6.52, "highest_NQR_line_MHz": 3.61}, "S13": {"Vzz_1e21_V_per_m2": 2.39, "asymmetry": 0.27, "isotope": "33S", "quadrupole_coupling_size_MHz": 4.01, "highest_NQR_line_MHz": 2.03}, "S14": {"Vzz_1e21_V_per_m2": -3.89, "asymmetry": 0.15, "isotope": "33S", "quadrupole_coupling_size_MHz": 6.53, "highest_NQR_line_MHz": 3.27}, "S15": {"Vzz_1e21_V_per_m2": 2.25, "asymmetry": 0.51, "isotope": "33S", "quadrupole_coupling_size_MHz": 3.78, "highest_NQR_line_MHz": 1.97}, "S16": {"Vzz_1e21_V_per_m2": -2.82, "asymmetry": 0.68, "isotope": "33S", "quadrupole_coupling_size_MHz": 4.73, "highest_NQR_line_MHz": 2.54}}}, "structure": {"cell": {"a": 5.989, "b": 6.926, "c": 13.814, "alpha": 75.56, "beta": 89.68, "gamma": 89.92}, "sites": [["Ag", "1a", 0, 0, 0], ["Ag", "1a", 0.0165, 0.2492, 0.5216], ["Ag", "1a", 0.0259, 0.7312, 0.5247], ["Ag", "1a", 0.6638, 0.4871, 0.0281], ["Cr", "1a", 0.0127, 0.1263, 0.7561], ["Cr", "1a", 0.1612, 0.1255, 0.249], ["Cr", "1a", 0.1608, 0.6321, 0.2486], ["Cr", "1a", 0.5055, 0.3796, 0.7546], ["Ti", "1a", 0.0336, 0.6173, 0.7576], ["Ti", "1a", 0.5099, 0.9018, 0.7567], ["Ti", "1a", 0.6252, 0.8756, 0.2508], ["Ti", "1a", 0.6253, 0.3754, 0.2506], ["S", "1a", -0.0105, 0.3324, 0.3427], ["S", "1a", -0.0126, 0.8303, 0.3461], ["S", "1a", 0.1766, 0.8267, 0.8607], ["S", "1a", 0.1796, 0.3231, 0.8606], ["S", "1a", 0.3129, 0.4306, 0.1437], ["S", "1a", 0.321, 0.9321, 0.1416], ["S", "1a", 0.3429, 0.1852, 0.651], ["S", "1a", 0.3529, 0.6822, 0.6516], ["S", "1a", 0.4838, 0.0756, 0.3559], ["S", "1a", 0.4838, 0.5747, 0.3557], ["S", "1a", 0.6757, 0.5824, 0.8502], ["S", "1a", 0.6771, 0.0837, 0.8594], ["S", "1a", 0.8276, 0.1716, 0.1495], ["S", "1a", 0.8404, 0.4264, 0.6551], ["S", "1a", 0.8273, 0.6851, 0.1488], ["S", "1a", 0.8448, 0.9321, 0.6527]], "relaxed_in": "r²SCAN", "starting_structure": "a calculated one from the Alexandria database"}, "ground_state": {"method": "r²SCAN", "program": "dft", "energy_above_hull_meV_per_atom": 15, "magnetic_order": "antiferromagnetic"}, "notes_on_the_results": {"notes": ["Where the asymmetry is near 1, Vzz's sign and axis say little.", "The remaining notes are on the crystal's structure and ground state.", "Another structure of this formula, one from the Materials Project in space group I2_12_12_1, lies 11 meV per atom below the crystal.", "Without a U, the gap in r²SCAN of a compound with moments on an open d shell can be several times too narrow."]}, "run_times": {"this_property": ["r²SCAN single point with electric field gradients (56 atoms, 48 k-points, spin-polarised): 14 min on 16 vCPUs (Intel Xeon)."]}}